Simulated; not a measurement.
{"formula": "Fe3Ga", "space_group": "Pm-3m", "property": "dilute substitutional solute", "of": {"solute": "Cu"}, "method": {"name": "r²SCAN supercell, relaxed in a fixed cell and corrected for its strain", "program": "dft", "known_error": "In pure non-magnetic metals, plain r²SCAN missed 22 measured heats of solution by 0.13 eV on average and up to 0.5, 32 changes of volume by 0.6 Å³ and up to 3.8, with transition metals' the worst, and 18 bindings with a vacancy by 0.07 eV and up to 0.2, and all three heats at saturation were 0.3 to 0.7 eV too high; no compound was checked; no magnet was checked in this functional."}, "notes": ["One atom of Cu took the place of one of Fe or Ga in a ferromagnetic supercell of 64 atoms that repeats every 10.3 Å, and the atoms were relaxed in the fixed cell. Each of two unlike sites was calculated.", "The remaining notes are on the crystal's structure and ground state.", "r²SCAN can give a metal moments that are too large, or that the real one lacks, and can choose the wrong order."], "values": {"replaces": "Fe", "heat_of_solution_from_its_element_eV": 0.28, "chemical_potential_of_the_replaced_atom_for_that_heat_from_its_element_eV": -0.14, "heat_of_solution_at_saturation_eV": 0.38, "change_of_volume_Å3_per_solute_atom": 0.6}, "structure": {"cell": {"a": 3.642}, "sites": [["Fe", "3c", 0, 0.5, 0.5], ["Ga", "1a", 0, 0, 0]], "relaxed_in": "r²SCAN", "starting_structure": "a measured one from the Crystallography Open Database"}, "ground_state": {"method": "r²SCAN", "program": "dft", "energy_above_hull_meV_per_atom": 0, "magnetic_order": "ferromagnetic"}, "notes_on_the_results": {"notes": ["Its heat of solution on Fe is 0.28 eV, counted from fcc Cu (space group Fm-3m). That is for the growth of the host that favours the solute most, with a chemical potential, counted from the element at 0 K, of −0.14 eV for Fe, in equilibrium with solid Fe₃Ga₄ from the Materials Project. The heat would be 0.62 eV on Ga, in the growth that favours each. So those differences needn't be site preferences. The Cu prefers the site of Fe to that of Ga by 0.71 eV where the host is grown poorest in Fe, and the site of Fe to that of Ga by 0.23 eV where it is poorest in Ga. At saturation the heat on Fe is 0.38 eV, with chemical potentials, counted from the elements at 0 K, of −0.05 eV for Cu and −0.08 eV for Fe, in equilibrium with solid Cu₃Ga from the Materials Project. The higher the heat at saturation, the less dissolves.", "With the Cu on Fe, relaxing moves the nearest atoms: 8 Fe by 0.01 Å outwards; 4 Ga by under 0.01 Å. The Cu stays on the site, and as nearest neighbours has 4 Ga at 2.57 Å and 8 Fe at 2.58 Å. By the cell's stress and the host's bulk modulus, each atom of Cu would swell the crystal by 0.6 Å³, or 5% of a mean atom's volume. The Cu has next to no moment. It changes the crystal's net moment by −2.22 μB.", "On Ga the Cu would change the volume by −0.9 Å³, and has 12 Fe at 2.56 Å.", "No site between the atoms was calculated. Each cell was relaxed again after the Cu had been pushed 0.3 Å off its place, so that no symmetry could hold it. That gained no more than 0.02 eV. A lower form may still have been missed. Zero-point motion and the entropy of vibrations are left out."]}, "run_times": {"this_property": ["Choice of a supercell: 3 s on 16 vCPUs (AMD EPYC).", "r²SCAN single point, 3 runs (4 atoms, 3,456 k-points, spin-polarised): 10 to 12 s each on 4 vCPUs (AMD EPYC), summing to 34 s.", "r²SCAN single point, 6 runs (64 atoms, spin-polarised): from 39 s (3×3×3 k-mesh) to 5.0 min (6×6×6 k-mesh) on 16 vCPUs (AMD EPYC), summing to 10 min.", "r²SCAN relaxation in a fixed cell, 6 runs (64 atoms, 3×3×3 k-mesh, spin-polarised): from 39 s (3 steps) to 5.6 min (4 steps) on 16 vCPUs (AMD EPYC), summing to 14 min.", "Together these used 6.5 vCPU-hours.", "Its runs, timed or not, include those on the perfect crystal, but not any shared ones behind its elements' energies and its competing phases."]}}